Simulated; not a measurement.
{"formula": "CHCl3", "space_group": "Pnma", "property": "band gap", "method": {"name": "HSE06, without phonons or spin–orbit coupling, but for the values that name the coupling", "program": "dft", "known_error": "In our tests on crystals of molecules or rare-gas atoms, HSE06's gap was 2 to 4.6 eV narrower than our G₀W₀'s and 3.8 narrower than one measured band gap, though 0.3 above one edge of absorption."}, "notes": ["HSE06's band edges were sought on its k-mesh, at points where the ground state's bands lie at or near their edges, and where its own levels pointed to a narrower gap. So a place that symmetry doesn't fix is usually taken from those bands, and is only rough.", "Coordinates of k are in the reciprocal axes of the conventional cell."], "values": {"band_gap_eV": 6.23, "gap_type": "direct", "valence_top_at": "near k = (0, 0, 0.33)", "conduction_bottom_at": "near k = (0, 0, 0.33)", "least_direct_gap_eV": 6.23, "band_gap_with_spin_orbit_eV": 6.23}, "structure": {"cell": {"a": 7.252, "b": 9.292, "c": 5.745}, "sites": [["C", "4c", 0.0858, 0.25, 0.0214], ["H", "4c", 0.4403, 0.25, 0.4339], ["Cl", "4c", 0.1027, 0.25, 0.7138], ["Cl", "8d", 0.1877, 0.0941, 0.1431]], "relaxed_in": "r²SCAN+rVV10", "starting_structure": "a measured one from the Crystallography Open Database"}, "ground_state": {"method": "r²SCAN+rVV10", "program": "dft", "energy_above_hull_meV_per_atom": 60, "band_gap_eV": 4.99, "magnetic_order": "none"}, "notes_on_the_results": {"notes": ["Spin–orbit coupling doesn't change the gap in r²SCAN on this structure, and so is taken not to change HSE06's.", "The remaining notes are on the crystal's structure and ground state.", "Its volume ends 5% smaller than in the measured structure from which it began. The calculation leaves out thermal and zero-point expansion."]}, "run_times": {"this_property": ["HSE06 single point with band energies (20 atoms, 18 k-points, bands at 8 k-points): 22 s on 16 vCPUs (Intel Xeon).", "r²SCAN single point, 2 runs (20 atoms): 11 s (24 k-points) and 18 s (96 k-points) on 4 vCPUs (AMD EPYC).", "r²SCAN single point with band energies (20 atoms, 24 k-points, bands at 58 k-points): 9 s on 16 vCPUs (AMD EPYC).", "r²SCAN single point with band energies, 2 runs (20 atoms, 24 k-points): 10 s (bands at 7 k-points) and 14 s (bands at 21 k-points) on 4 vCPUs (AMD EPYC).", "r²SCAN+SOC single point with band energies (20 atoms, 24 k-points, with a search for the band edges over many further k-points): 11 s on 16 vCPUs (AMD EPYC).", "Together these used 15 vCPU-minutes.", "Of these, the runs added for a study of the band edges with spin–orbit coupling (methods run: r²SCAN, r²SCAN+SOC) used 8.9 vCPU-minutes.", "A calculation may also rest on runs that weren't added for it."]}}